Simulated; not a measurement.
{"formula": "RuPt4", "space_group": "R-3m", "property": "plasma frequency and Fermi velocity", "method": {"name": "r²SCAN", "program": "The DFT code and BoltzTraP2 26.3.1", "known_error": "In our tests on 28 metals, its plasma frequencies missed the measured ones by 13% in the median and were mostly too high, most of all in the magnets Fe and FeSn, at 1.7 and 2.6 times the measured."}, "notes": ["BoltzTraP2 interpolated the bands from 6000 irreducible k-points. The sums over the Fermi surface are at 300 K, without spin–orbit coupling. The plasma frequency is Drude's, unscreened. All electrons are taken to have one mean free path λ, which isn't calculated. Correlations that make electrons heavier are left out."], "structure": {"cell": {"a": 2.762, "c": 33.903}, "sites": [["Ru", "3a", 0, 0, 0], ["Pt", "6c", 0, 0, 0.2011], ["Pt", "6c", 0, 0, 0.397]], "relaxed_in": "r²SCAN", "starting_structure": "a calculated one from the Alexandria database"}, "values": {"plasma_frequency_eV": 7.0, "rms_fermi_velocity_1e5_m_per_s": 4.48, "resistivity_times_mean_free_path_1e-16_ohm_m2": 5.35, "lowest_plasma_frequency_eV": 5.48, "highest_plasma_frequency_eV": 7.65, "resistivity_times_mean_free_path_along_best_axis_1e-16_ohm_m2": 4.54, "resistivity_times_mean_free_path_along_worst_axis_1e-16_ohm_m2": 8.33}, "ground_state": {"method": "r²SCAN", "program": "dft", "energy_above_hull_meV_per_atom": 20, "magnetic_order": "none"}, "notes_on_the_results": {"notes": ["The plasma frequency is 7.65 eV in the ab plane and 5.48 along c, with a root mean square of 7.00. On their own k-mesh, these sums have 1.40 states per eV and atom at the Fermi level.", "The resistivity times λ is 4.54 × 10⁻¹⁶ Ω m² in the ab plane and 8.33 along c, with a harmonic mean of 5.35."]}, "run_times": {"this_property": ["r²SCAN single point with band energies, 6 runs (5 atoms, 675 k-points): from 14 s (bands at 132 k-points) to 20 s (bands at 299 k-points) on 4 vCPUs (AMD EPYC), summing to 1.8 min.", "r²SCAN single point with band energies, 8 runs (5 atoms, 675 k-points): from 7 s (bands at 1,021 k-points) to 13 s (bands at 1,200 k-points) on 16 vCPUs (AMD EPYC), summing to 84 s.", "BoltzTraP2, band interpolation and Boltzmann transport, 4 runs (5 atoms): from 11 s (12 bands, 132 irreducible k-points) to 47 s (13 bands, 2,041 irreducible k-points) on 4 vCPUs (AMD EPYC), summing to 93 s.", "BoltzTraP2, band interpolation and Boltzmann transport (5 atoms, 13 bands, 6,000 irreducible k-points): 3.6 min on 32 vCPUs (AMD EPYC).", "Together these used 2.5 vCPU-hours."]}}